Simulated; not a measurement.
{"formula": "TlBaPS4", "space_group": "P2_1/m", "property": "electric field gradients and quadrupole couplings", "method": {"name": "r²SCAN+rVV10", "program": "dft", "known_error": "In our tests on 74 crystals, 83 quadrupole couplings of various elements lay typically 10% from the measured ones, and within 25% four times in five, though small ones can be far off."}, "notes": ["The gradients are for atoms at rest. Vzz is the tensor's principal value of largest size. A coupling is the size of eQVzz/h, for the isotope's tabulated quadrupole moment Q (Stone, IAEA, INDC(NDS)-0833, 2021). A site's number counts its element's sites in the structure's order.", "Spin–orbit coupling is left out, which can move the gradients at and beside Tl. In our tests it moved some heavy elements' by next to nothing, and Bi's in Bi₂Se₃ by over half.", "We haven't compared a gradient at Tl with measurement, so the known error doesn't cover it.", "The remaining notes are on the crystal's structure and ground state.", "The gap in r²SCAN+rVV10 is typically 20 to 30% too narrow, by our tests."], "structure": {"cell": {"a": 6.616, "b": 6.679, "c": 8.879, "beta": 107.82}, "sites": [["Tl", "2e", 0.2028, 0.25, 0.4203], ["Ba", "2e", 0.2769, 0.25, 0.9652], ["P", "2e", 0.6781, 0.25, 0.7761], ["S", "2e", 0.8183, 0.25, 0.0202], ["S", "2e", 0.8927, 0.25, 0.6559], ["S", "4f", 0.5155, 0.5044, 0.2777]], "relaxed_in": "r²SCAN+rVV10", "starting_structure": "a calculated one from the Alexandria database"}, "values": {"sites": {"Tl": {"Vzz_1e21_V_per_m2": -4.11, "asymmetry": 0.08}, "Ba": {"Vzz_1e21_V_per_m2": -6.17, "asymmetry": 0.02, "isotope": "137Ba", "quadrupole_coupling_size_MHz": 35.2, "highest_NQR_line_MHz": 17.6}, "P": {"Vzz_1e21_V_per_m2": 1.34, "asymmetry": 0.65}, "S1": {"Vzz_1e21_V_per_m2": 17.5, "asymmetry": 0.03, "Vzz_axis": "towards a neighbouring P", "isotope": "33S", "quadrupole_coupling_size_MHz": 29.3, "highest_NQR_line_MHz": 14.7}, "S2": {"Vzz_1e21_V_per_m2": 18.3, "asymmetry": 0.11, "Vzz_axis": "towards a neighbouring P", "isotope": "33S", "quadrupole_coupling_size_MHz": 30.7, "highest_NQR_line_MHz": 15.4}, "S3": {"Vzz_1e21_V_per_m2": 16.9, "asymmetry": 0.04, "Vzz_axis": "towards a neighbouring P", "isotope": "33S", "quadrupole_coupling_size_MHz": 28.3, "highest_NQR_line_MHz": 14.2}}}, "ground_state": {"method": "r²SCAN+rVV10", "program": "dft", "energy_above_hull_meV_per_atom": 0, "magnetic_order": "none"}, "notes_on_the_results": {"notes": ["By Löwdin's projections, S1's p orbital along the axis of Vzz holds 1.21 electrons, and the two across it 1.71 each on average; S2's p orbital along the axis of Vzz holds 1.18 electrons, and the two across it 1.71 each on average; S3's p orbital along the axis of Vzz holds 1.20 electrons, and the two across it 1.68 each on average. These counts move charge from anions to cations, so they compare only between sites with like neighbours, and to about 0.03 electron. In our tests such counts followed large changes of a gradient, but not always those of about 10%."]}, "run_times": {"this_property": ["r²SCAN+rVV10 single point with electric field gradients (14 atoms, 96 k-points): 16 s on 16 vCPUs (Intel Xeon).", "r²SCAN+rVV10 single point (14 atoms, 96 k-points): 9 s on 16 vCPUs (AMD EPYC).", "Together these used 6.7 vCPU-minutes."]}}